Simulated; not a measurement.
{"formula": "BaGaAsF", "space_group": "P4/nmm", "property": "band gap", "method": {"name": "HSE06, without phonons or spin–orbit coupling", "program": "dft", "known_error": "In our tests HSE06 closed several narrow gaps, of up to 0.3 eV, and an optical one of 0.75 eV. A zero can also be false where the real crystal has a lower symmetry."}, "notes": ["The calculation keeps the crystal's symmetry, so it could miss a gap that needs orbitals or charges to order, or atoms to pair."], "values": {"band_gap_eV": 0.0}, "structure": {"origin_choice": 2, "cell": {"a": 4.645, "c": 8.331}, "sites": [["Ba", "2c", 0.25, 0.25, 0.3397], ["Ga", "2a", 0.75, 0.25, 0], ["As", "2c", 0.25, 0.25, 0.8568], ["F", "2b", 0.75, 0.25, 0.5]], "relaxed_in": "r²SCAN", "starting_structure": "a calculated one from the Alexandria database"}, "ground_state": {"method": "r²SCAN", "program": "dft", "energy_above_hull_meV_per_atom": 93, "band_gap_eV": 0.0, "magnetic_order": "none"}, "run_times": {"this_property": ["HSE06 single point with band energies (8 atoms, 108 k-points, bands at 6 k-points): 20 s on 16 vCPUs (AMD EPYC)."]}}